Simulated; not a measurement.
{"formula": "In4BiTe2", "space_group": "I4_1/amd", "property": "optical response and colour of a metal", "method": {"name": "r²SCAN+rVV10", "program": "dft", "known_error": "In our tests on 21 metals, its reflectance near 633 nm missed the measured one by 4 percentage points in the median, but by 19 to 28 in copper, TiN and AuAl₂, and in an earlier test by 38 in VN."}, "notes": ["The spectrum is that of independent particles, without local fields or spin–orbit coupling. The free electrons' damping isn't calculated, but taken as 0.1 eV. The transitions between bands are smeared by 0.1 eV, and their lifetimes, which would smooth peaks and dips, are left out.", "A reflectance is a flat surface's at normal incidence, and the colour is that of its mirror reflection in daylight. They and ε are means over polarisations. The film is free-standing and has that mean ε, and the sunlight is AM1.5G. The sphere is far smaller than the wavelength, and a value for a range is a mean over photon energy. The dip is the lowest clear local minimum from 390 to 750 nm, and its place is only rough.", "The lowest plasmon is taken as the first energy at which ε₁ rises through zero with an ε₂ under 2, or under 5 if that zero is sharp. The strongest peak of energy loss can lie far higher. Over 8 eV ε₁ often grazes zero, so the plasmon can be many eV wide, and another zero could have counted. Its energy hasn't been tested against measurement."], "values": {"unscreened_plasma_energy_of_free_electrons_eV": 3.48, "polarisation_of_plasmon_and_onset": "none, as they are those of the mean ε", "lowest_plasmon_eV": 13.11, "interband_onset_eV": null, "reflectance_percent": {"450 nm": 53, "550 nm": 57, "633 nm": 56, "650 nm": 55}, "permittivity_at_633_nm": {"ε1": 0.76, "ε2": 23}, "dip_in_reflectance": {"wavelength_nm": 740, "reflectance_percent": 53}, "interband_ε2": {"0.5 eV": 62, "0.75 eV": 40, "1 eV": 29, "1.25 eV": 24, "1.5 eV": 21, "2 eV": 23, "3 eV": 16, "5 eV": 4.9}, "colour_CIELAB": {"L*": 80, "a*": -2, "b*": 3, "C*": 4}, "sunlight_absorbed_by_an_opaque_piece_percent": 41, "daylight_through_a_10_nm_film_percent": 21, "width_of_hyperbolic_range_eV": 0.0, "absorption_of_a_small_sphere_in_water_um2_per_um3": {"400 to 700 nm": 14, "700 to 1350 nm": 6.0}, "mean_interband_ε2_from_800_to_2500_nm": 32}, "structure": {"origin_choice": 2, "cell": {"a": 9.704, "c": 9.618}, "sites": [["In", "16h", 0, 0.0661, 0.1787], ["Bi", "4a", 0, 0.75, 0.125], ["Te", "8d", 0, 0, 0.5]], "relaxed_in": "r²SCAN+rVV10", "starting_structure": "a calculated one from the Alexandria database"}, "ground_state": {"method": "r²SCAN+rVV10", "program": "dft", "energy_above_hull_meV_per_atom": 124, "magnetic_order": "none"}, "notes_on_the_results": {"notes": ["The mean ε₁ first rises through zero at 1.43 eV, but with an ε₂ of 21 that is too damped to count as a plasmon. The lowest zero that is sharp, or has little loss, is the plasmon at 13.11 eV.", "The mean ε₂ of the transitions between bands is already over 1 at 0.3 eV, the lowest energy that is looked at, so no onset is given. A clear window, in which it stays under 1 just above the plasmon, is looked for only where the plasmon lies under 5 eV.", "At 633 nm, by axis, ε is −1.4 + 24i across c and 5.0 + 22i along c. Depending on the polarisation, it reflects 57% across c and 52% along c, a contrast of 5 points.", "The absorption of a small sphere of it in water has no strong, clear peak between 0.5 and 5 eV, but rises to 103 μm² per μm³ by 5 eV. The sphere's plasmon needs ε₁ near −3.5 and a small ε₂.", "From 1.87 eV to 2.36 eV, ε₁ is negative for one polarisation and positive for another, and that is the widest of several such stretches. But to count as hyperbolic it has to be larger in size than ε₂ in both, and no such range is 0.05 eV wide. Within that stretch it comes nearest at 2.14 eV, where ε is −3.4 + 22i across c and 3.3 + 22i along c."]}, "run_times": {"this_property": ["r²SCAN+rVV10 single point with independent-particle optics (14 atoms, 192 k-points, 222 bands, k·p interpolation between the k-points): 63 s on 16 vCPUs (AMD EPYC)."]}}